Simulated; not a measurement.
{"formula": "Bi2Ge2Se5", "space_group": "P-3m1", "property": "point defect", "of": {"defect": "Bi vacancy"}, "method": {"name": "r²SCAN+rVV10 supercell at one k-point, searched from several starting structures in PBEsol, corrected for its size, and set against HSE06's band edges", "program": "VASP 6.6.1, with our DFT code for the band edges and the permittivity, and pydefect 0.10.1 for the correction"}, "notes": ["At a charge of −1 or above, the vacancy's holes can bond the anions around it in many ways. So further starting structures brought those anions together, or moved one towards the empty site. The most promising new structures, if any, were also relaxed in r²SCAN+rVV10, and count where it finds them clearly lower. A still lower one isn't ruled out.", "Only the nearest neighbours are listed, so longer bonds may be left out.", "The remaining notes are on the crystal's structure and ground state.", "The ground state's two gaps alone don't show whether spin–orbit coupling has inverted the bands.", "Without spin–orbit coupling, the gap in r²SCAN+rVV10 of a compound of Pb, Bi or Po can be far wider than the real one, as it is in PbTe and Bi₂Te₃.", "With spin–orbit coupling a gap in r²SCAN+rVV10 is usually too narrow, unless the bands are inverted, so it needn't be nearer the real one than the gap without."], "caution": "Some of these results are doubtful; see the notes after them.", "values": {"host_band_gap_eV": 0.79, "stable_charges": [0, -1, -2, -3], "transition_levels": [{"charges": "0/-1", "above_valence_band_eV": 0.0, "below_conduction_band_eV": 0.79, "kind": "shallow acceptor"}, {"charges": "-1/-2", "above_valence_band_eV": 0.0, "below_conduction_band_eV": 0.78, "kind": "shallow acceptor"}, {"charges": "-2/-3", "above_valence_band_eV": 0.01, "below_conduction_band_eV": 0.78, "kind": "shallow acceptor"}], "formation_energy_with_fermi_level_at_valence_band_top_eV": {"+1": 1.25, "0": 1.11, "-1": 1.11, "-2": 1.11, "-3": 1.12}, "formation_energy_with_fermi_level_in_mid_gap_eV": -0.06, "growth_for_these_energies": {"favours_the_defect": "most", "chemical_potentials_from_elements_at_0_K_eV": {"Bi": -0.47}, "in_equilibrium_with": ["the phases into which the crystal would decompose, in its place", "solid Bi₂Se₃ from the Materials Project", "solid GeSe from Alexandria", "solid GeSe₂ from the Materials Project"]}, "opposite_growth": {"chemical_potentials_from_elements_at_0_K_eV": {"Bi": -0.37}, "in_equilibrium_with": ["the phases into which the crystal would decompose, in its place", "elemental Ge", "solid Bi₂Se₃ from the Materials Project", "solid GeSe from Alexandria"], "adds_to_formation_energy_eV": 0.1}}, "structure": {"cell": {"a": 4.061, "c": 16.313}, "sites": [["Bi", "2c", 0, 0, 0.3151], ["Ge", "2d", "1/3", "2/3", 0.0974], ["Se", "1a", 0, 0, 0], ["Se", "2d", "1/3", "2/3", 0.4128], ["Se", "2d", "1/3", "2/3", 0.8072]], "relaxed_in": "r²SCAN+rVV10", "starting_structure": "a calculated one, made by putting other elements into a structure from the Materials Project or the Crystallography Open Database and relaxing it with the learned potential PET-OMat"}, "ground_state": {"method": "r²SCAN+rVV10", "program": "our DFT code", "energy_above_hull_meV_per_atom": 41, "magnetic_order": "none"}, "notes_on_the_results": {"notes": ["By its imaginary polar vibration the perfect crystal would distort at 0 K, and these numbers are for the undistorted form.", "Charges from +1 to −3 were calculated, in a supercell of 63 atoms whose images lie 10.7 Å apart. There, at one mean-value k-point, away from Γ, VASP relaxed 24 defect structures with PBEsol, and then, with r²SCAN+rVV10, the best at each charge that the defect held. A relaxation stops, often at its first step in the second functional, once it is predicted to gain under 4 meV more in the first or 8 meV in the second, and that gain is counted. One that runs out of steps may have up to 50 meV left. The size correction (after Kumagai and Oba) uses a static permittivity taken as 26 to over 200 by axis. In our DFT code's perturbation theory with r²SCAN a polar vibration is imaginary, at 70i cm⁻¹, so the crystal has no static permittivity of its own, and that vibration is taken as real and very soft.", "Aligned by the mean electrostatic potential, HSE06's valence-band top lies 0.11 eV below r²SCAN+rVV10's, and its conduction-band bottom 0.08 eV above r²SCAN+rVV10's, whose gap is 0.60 eV with the supercell's settings. These values leave out spin–orbit coupling, which narrows the ground state's gap by 0.37 eV. Unless it is said below, a deep level stays put while those edges move, so its depth changes by that edge's shift.", "The level (0/−1) is shallow: no deeper state of its hole was found by a search that began in PBEsol, and a hydrogen-like model with a calculated band mass of 0.27 free-electron masses binds it by under 0.01 eV. The level (−1/−2) is shallow: no deeper state of its hole was found by a search that began in PBEsol, and a hydrogen-like model with a calculated band mass of 0.27 free-electron masses binds it by under 0.01 eV. The level (−2/−3) is shallow: no deeper state of its hole was found by a search that began in PBEsol, and a hydrogen-like model with a calculated band mass of 0.27 free-electron masses binds it by under 0.01 eV. No positive state was found to be stable in the gap (though the crossing (+1/−3) lies only 0.03 eV inside the valence band).", "At a charge of −3, its 6 nearest Se (at first 2.84 to 3.08 Å away) move about 0.05 Å inwards.", "At a charge of +1 it or the atoms near it can rearrange, but the best such structure that was found misses being stable by 0.15 eV where it comes nearest: one Se atom nearby moves 2.6 Å, into the empty site, and then has 2 Se at 2.40 Å.", "These energies put the crystal 41 meV per atom above its competing phases of other formulas, so it is taken as level with them, which narrows the chemical potentials' range or fixes them.", "With the Fermi level less than 0.41 eV below the conduction-band bottom its energy is below zero, so it would form until it had pushed the Fermi level back."], "on_the_method": {"known_error": "This sort of defect wasn't checked systematically, but donors' levels deeper than 0.1 eV were 0.4 eV from measured ones on average, and anion vacancies' 0.6 eV; formation energies were 0.5 eV off for Schottky and Frenkel pairs, nearly all in halides, and a like calculation of neutral oxygen vacancies was 0.8 eV off."}}, "run_times": {"this_property": ["Our DFT code, r²SCAN single point, 2 runs (9 atoms): 10 s (72 k-points) and 11 s (225 k-points) on 4 vCPUs (AMD EPYC).", "Our DFT code, r²SCAN single point with band energies (9 atoms, 144 k-points, bands at 95 k-points): 12 s on 16 vCPUs (AMD EPYC).", "Our DFT code, r²SCAN single point with band energies, 2 runs (9 atoms, 144 k-points): 12 s (bands at 20 k-points) and 13 s (bands at 15 k-points) on 4 vCPUs (AMD EPYC).", "Our DFT code, HSE06 single point with band energies (9 atoms, 98 k-points, bands at 5 k-points): 2.2 min on 16 vCPUs (Intel Xeon).", "Our DFT code, r²SCAN single point with band energies (9 atoms, 98 k-points, bands at 4 k-points): 7 s on 4 vCPUs (Intel Xeon 6975P-C).", "Our DFT code, r²SCAN DFPT Γ-point phonons, permittivity and Born charges with their ground state (9 atoms, 225 k-points, 1,152-point k-mesh for the density and further k-points of its own for the field's response): 9 s on one H100 GPU.", "pydefect, finite-size charge corrections, 25 runs: 2 to 3 s each on 4 vCPUs, summing to 53 s.", "Its runs, timed or not, include those on the perfect crystal, and any on an element, but not those behind its hull of competing phases."]}}